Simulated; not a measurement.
{"material": "amorphous In₀.₈Ta₀.₂O₁.₇ on AlGaAs₂", "family": "amorphous insulators on silicon, germanium and other cubic channels", "design": {"channel": "AlGaAs2", "host": "In", "guest": "Ta", "share": 0.2, "nitrogen": 0}, "what": "one cell of amorphous In₀.₈Ta₀.₂O₁.₇", "formula": "In32Ta8O68", "method": "Quenched from the melt with the learned potential PET-MAD, which also gave the vibrations, and relaxed with its cell in r²SCAN (our DFT code). The gap with vibrations is from one snapshot, so its difference from the gap at rest is noisy. A gap is at Γ. It passes over one filled level for every 20 anions, and up to as many empty ones that are spread over fewer than ten atoms. The optical permittivity is from r²SCAN in VASP.", "check_against_measurements": {"summary": "This method failed its check, against internal photoemission from one group on 12 channels and photoemission from seven groups on silicon. Between channels, a change in the insulator's conduction edge over the channel's valence edge was 0.68 eV off (root mean square), where 0.5 was allowed and predicting no change gives 0.70. A change of insulator was 0.69 eV off for electrons, against 0.64, and 0.87 for holes, against 0.92. Without silica, both were about twice as far off as predicting no change. Against internal photoemission, the conduction edges of insulators other than silica lay 0.5 eV too low on silicon, on average, and 0.5 eV too high on germanium. Barriers for holes were 0.7 eV too high on average, and Al₂O₃'s and HfO₂'s on silicon 0.9 to 2.3 eV too high. Nine of the alloy channels weren't compared, SiGe among them. The channel's gap, which the barrier for electrons subtracts, is unchecked, as are the density, the permittivity and the bonds.", "properties": {}}, "caveats": ["By our own rule, a cell is partly crystallised if its cations' strongest Bragg peak is over half a perfect crystal's. Glassy ones have 0.15 to 0.4 of it, and some lie between.", "The hybrid's gaps of these glasses can miss those of real films by about 2 eV either way. Silica's is 9.9 eV against a measured 8.9 (Afanas'ev and Stesmans, 2000)."], "quench_ps": 14.7, "partly_crystallised": false, "density_g_cm3": 7.073, "optical_permittivity_zz": 4.259, "gap_ev": {"r2scan": 2.18, "hse06": 3.163, "dielectric_dependent_pbe0": 3.754, "dielectric_dependent_pbe0_with_vibrations": 3.608}, "cations": {"In": {"anions_around": 5.531, "median_bond_angstrom": 2.146}, "Ta": {"anions_around": 5.75, "median_bond_angstrom": 1.986}}, "largest_force_left_ev_angstrom": 0.053, "structure_from_learned_potential": {"lattice_angstrom": [[11.324, 0.0, 0.0], [0.0, 11.324, 0.0], [0.0, 0.0, 11.324]], "sites_fractional": [["O", 0.7308, 0.0757, 0.6831], ["In", 0.119, 0.6124, 0.8788], ["O", 0.1377, 0.2791, 0.0286], ["O", 0.6232, 0.5352, 0.999], ["In", 0.3576, 0.9941, 0.0312], ["In", 0.6355, 0.1242, 0.535], ["O", 0.385, 0.7345, 0.5288], ["O", 0.5773, 0.2839, 0.6375], ["In", 0.0064, 0.776, 0.394], ["O", 0.6458, 0.4762, 0.4803], ["O", 0.9123, 0.4501, 0.5127], ["Ta", 0.5167, 0.4199, 0.5757], ["In", 0.5484, 0.9505, 0.8398], ["O", 0.3126, 0.5807, 0.9633], ["O", 0.036, 0.7765, 0.8475], ["O", 0.2743, 0.2688, 0.2888], ["In", 0.8094, 0.585, 0.4492], ["In", 0.3704, 0.191, 0.4302], ["O", 0.8788, 0.8864, 0.7245], ["O", 0.7073, 0.96, 0.9287], ["O", 0.5606, 0.1863, 0.3631], ["O", 0.7068, 0.9565, 0.4733], ["O", 0.4558, 0.6079, 0.2031], ["O", 0.0674, 0.027, 0.8614], ["O", 0.7513, 0.9801, 0.2326], ["In", 0.7016, 0.2137, 0.7998], ["Ta", 0.8938, 0.7166, 0.7246], ["O", 0.4589, 0.4035, 0.8769], ["O", 0.8882, 0.4186, 0.0327], ["O", 0.1716, 0.5173, 0.5752], ["O", 0.438, 0.3708, 0.4358], ["O", 0.2001, 0.9254, 0.6288], ["O", 0.2627, 0.5358, 0.3314], ["In", 0.6943, 0.3409, 0.3424], ["In", 0.3851, 0.1622, 0.7357], ["In", 0.2752, 0.3769, 0.9497], ["O", 0.088, 0.3152, 0.5116], ["O", 0.0912, 0.1139, 0.3246], ["O", 0.0368, 0.3216, 0.7265], ["O", 0.0522, 0.8698, 0.2289], ["In", 0.8097, 0.55, 0.9318], ["O", 0.6692, 0.2874, 0.9729], ["In", 0.8867, 0.9874, 0.8799], ["Ta", 0.1871, 0.3619, 0.6513], ["O", 0.815, 0.6462, 0.094], ["O", 0.9436, 0.5696, 0.7995], ["O", 0.4799, 0.8526, 0.9872], ["O", 0.0683, 0.6219, 0.0579], ["In", 0.6476, 0.5894, 0.1861], ["In", 0.376, 0.919, 0.5643], ["O", 0.2335, 0.075, 0.1399], ["Ta", 0.1347, 0.2235, 0.1964], ["In", 0.2165, 0.9433, 0.2754], ["In", 0.3741, 0.7211, 0.0633], ["O", 0.2584, 0.2057, 0.5884], ["O", 0.5182, 0.866, 0.6815], ["In", 0.1906, 0.8948, 0.8139], ["In", 0.8371, 0.2487, 0.0637], ["O", 0.7806, 0.4962, 0.2829], ["In", 0.3874, 0.4272, 0.2565], ["O", 0.2887, 0.0211, 0.4237], ["O", 0.6443, 0.7767, 0.1845], ["In", 0.3564, 0.6959, 0.3475], ["Ta", 0.6095, 0.0846, 0.2298], ["O", 0.8725, 0.1743, 0.8971], ["O", 0.1892, 0.7791, 0.4124], ["O", 0.804, 0.3367, 0.7101], ["In", 0.7423, 0.8112, 0.0299], ["In", 0.581, 0.7191, 0.5999], ["O", 0.2556, 0.7057, 0.7591], ["O", 0.2431, 0.253, 0.808], ["In", 0.1941, 0.7078, 0.5855], ["O", 0.3903, 0.3502, 0.087], ["O", 0.537, 0.1366, 0.8313], ["O", 0.9921, 0.5994, 0.3399], ["In", 0.0546, 0.805, 0.0523], ["In", 0.9509, 0.5271, 0.1721], ["Ta", 0.5476, 0.3881, 0.0171], ["In", 0.3741, 0.5592, 0.7848], ["In", 0.8573, 0.9891, 0.5775], ["In", 0.0636, 0.206, 0.8699], ["O", 0.7312, 0.2106, 0.2088], ["O", 0.3615, 0.4061, 0.6565], ["O", 0.0596, 0.3721, 0.2416], ["O", 0.9046, 0.9054, 0.0471], ["In", 0.1223, 0.0766, 0.5147], ["O", 0.7855, 0.2392, 0.4765], ["O", 0.1982, 0.4682, 0.8043], ["In", 0.104, 0.4665, 0.4031], ["O", 0.5863, 0.7233, 0.4144], ["O", 0.7712, 0.7167, 0.8579], ["O", 0.5258, 0.564, 0.6782], ["O", 0.3456, 0.0051, 0.8408], ["In", 0.9346, 0.0146, 0.2501], ["O", 0.2279, 0.8447, 0.9976], ["O", 0.8189, 0.7616, 0.3715], ["O", 0.5747, 0.4026, 0.1978], ["O", 0.3393, 0.8239, 0.2145], ["Ta", 0.9087, 0.3036, 0.5899], ["O", 0.9756, 0.1546, 0.1399], ["O", 0.5079, 0.0909, 0.1059], ["Ta", 0.6722, 0.8452, 0.3413], ["O", 0.971, 0.1342, 0.6027], ["O", 0.5398, 0.9584, 0.3159], ["O", 0.0023, 0.7186, 0.5897], ["O", 0.7667, 0.678, 0.6119], ["O", 0.9729, 0.9554, 0.4385], ["O", 0.4578, 0.0871, 0.5722]]}, "structure_after_r2scan": {"lattice_angstrom": [[11.278, -0.033, -0.016], [-0.033, 11.458, 0.03], [-0.016, 0.03, 11.282]], "sites_fractional": [["O", 0.7333, 0.0779, 0.6828], ["In", 0.1204, 0.6131, 0.8791], ["O", 0.1375, 0.2757, 0.0289], ["O", 0.6229, 0.5367, 0.9997], ["In", 0.3564, 0.9925, 0.0318], ["In", 0.6352, 0.1235, 0.5344], ["O", 0.3849, 0.7355, 0.53], ["O", 0.5758, 0.2831, 0.6377], ["In", 0.006, 0.7762, 0.3932], ["O", 0.6466, 0.4762, 0.48], ["O", 0.9131, 0.4485, 0.5112], ["Ta", 0.518, 0.4191, 0.5762], ["In", 0.5469, 0.9513, 0.8391], ["O", 0.3143, 0.5818, 0.9639], ["O", 0.0357, 0.7766, 0.8469], ["O", 0.2752, 0.269, 0.2891], ["In", 0.8106, 0.5839, 0.4505], ["In", 0.3707, 0.1897, 0.4306], ["O", 0.8768, 0.886, 0.7246], ["O", 0.7066, 0.9582, 0.9271], ["O", 0.5594, 0.1835, 0.3623], ["O", 0.7062, 0.9556, 0.4737], ["O", 0.4562, 0.6085, 0.2036], ["O", 0.0662, 0.0264, 0.8567], ["O", 0.7513, 0.9795, 0.2325], ["In", 0.7016, 0.2142, 0.7994], ["Ta", 0.8938, 0.7189, 0.7255], ["O", 0.4585, 0.4039, 0.8769], ["O", 0.8878, 0.4205, 0.034], ["O", 0.1709, 0.5178, 0.5766], ["O", 0.4401, 0.3685, 0.436], ["O", 0.2009, 0.9245, 0.6282], ["O", 0.2653, 0.5354, 0.3347], ["In", 0.6935, 0.341, 0.3406], ["In", 0.3844, 0.1611, 0.7368], ["In", 0.2741, 0.3765, 0.9508], ["O", 0.0891, 0.3176, 0.5118], ["O", 0.0893, 0.1164, 0.3261], ["O", 0.037, 0.3188, 0.7262], ["O", 0.0519, 0.8708, 0.2289], ["In", 0.8085, 0.5508, 0.9322], ["O", 0.67, 0.2914, 0.9711], ["In", 0.8849, 0.989, 0.8798], ["Ta", 0.1876, 0.3625, 0.6516], ["O", 0.8157, 0.6473, 0.0936], ["O", 0.9438, 0.5731, 0.8014], ["O", 0.4797, 0.8533, 0.987], ["O", 0.0694, 0.6233, 0.0588], ["In", 0.6477, 0.5913, 0.1877], ["In", 0.3773, 0.9185, 0.5631], ["O", 0.2331, 0.0736, 0.1421], ["Ta", 0.1342, 0.2241, 0.1983], ["In", 0.2185, 0.9405, 0.2753], ["In", 0.3747, 0.7218, 0.0627], ["O", 0.2579, 0.2062, 0.5888], ["O", 0.52, 0.8661, 0.6804], ["In", 0.1892, 0.8945, 0.8133], ["In", 0.8378, 0.251, 0.0635], ["O", 0.7813, 0.4967, 0.283], ["In", 0.3879, 0.4278, 0.2579], ["O", 0.2891, 0.0205, 0.4231], ["O", 0.6444, 0.7768, 0.1843], ["In", 0.358, 0.695, 0.3478], ["Ta", 0.6091, 0.0834, 0.2294], ["O", 0.8722, 0.1741, 0.8977], ["O", 0.1897, 0.7777, 0.4114], ["O", 0.8042, 0.3367, 0.7085], ["In", 0.7414, 0.8107, 0.0285], ["In", 0.5809, 0.7191, 0.6007], ["O", 0.255, 0.7045, 0.7599], ["O", 0.2442, 0.2541, 0.8085], ["In", 0.1943, 0.7063, 0.5855], ["O", 0.3906, 0.3525, 0.088], ["O", 0.5379, 0.1355, 0.8316], ["O", 0.993, 0.6005, 0.3399], ["In", 0.0527, 0.8039, 0.0528], ["In", 0.9505, 0.5284, 0.1724], ["Ta", 0.5485, 0.3903, 0.017], ["In", 0.3744, 0.5591, 0.7851], ["In", 0.858, 0.9897, 0.5771], ["In", 0.0645, 0.2031, 0.8695], ["O", 0.7301, 0.21, 0.2085], ["O", 0.3614, 0.4081, 0.6561], ["O", 0.0607, 0.3719, 0.2415], ["O", 0.9041, 0.9048, 0.0463], ["In", 0.1234, 0.0736, 0.5154], ["O", 0.7842, 0.2403, 0.4752], ["O", 0.1976, 0.4675, 0.8059], ["In", 0.1042, 0.468, 0.4032], ["O", 0.5837, 0.7241, 0.4132], ["O", 0.7693, 0.7165, 0.857], ["O", 0.5258, 0.5638, 0.6768], ["O", 0.3442, 0.0049, 0.8402], ["In", 0.9351, 0.0144, 0.2495], ["O", 0.2266, 0.8451, 0.9976], ["O", 0.818, 0.7605, 0.3727], ["O", 0.5748, 0.4046, 0.1992], ["O", 0.3406, 0.8221, 0.2144], ["Ta", 0.9089, 0.3029, 0.5886], ["O", 0.9745, 0.1548, 0.1401], ["O", 0.5067, 0.0898, 0.1051], ["Ta", 0.6719, 0.8452, 0.3414], ["O", 0.9711, 0.1357, 0.5984], ["O", 0.5393, 0.9571, 0.3156], ["O", 0.0022, 0.7188, 0.5895], ["O", 0.7663, 0.6772, 0.6116], ["O", 0.9745, 0.9536, 0.4393], ["O", 0.4576, 0.0859, 0.5737]]}, "run_times": ["r²SCAN and HSE06 on the channel's crystal in our DFT code (8 atoms): 41 s on 16 vCPUs (AMD EPYC).", "melt, quench and vibrations of the glass with PET-MAD, 6 runs (108 atoms): 2,632 to 2,988 s each on 4 vCPUs (AMD EPYC).", "r²SCAN relaxation of the glass in our DFT code, 6 runs (108 atoms): 119 to 1,068 s each on 16 vCPUs (AMD EPYC, Intel Xeon).", "levels of the glass in our DFT code, once with HSE06 and twice with dielectric-dependent PBE0, 6 runs (108 atoms): 270 to 510 s each on 16 vCPUs (AMD EPYC, Intel Xeon).", "melt and quench of the insulator on the channel with PET-MAD, 10 runs (235 atoms): 576 to 1,310 s each on 16 vCPUs (AMD EPYC, Intel Xeon).", "r²SCAN relaxation of the stack in our DFT code, 10 runs (235 atoms): 218 to 436 s each on 16 vCPUs (AMD EPYC, Intel Xeon)."]}